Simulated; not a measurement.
{"formula": "Fr2SnBi2", "space_group": "Ibam", "property": "electric field gradients and quadrupole couplings", "method": {"name": "r²SCAN+rVV10", "program": "dft", "known_error": "In our tests on 74 crystals, 83 quadrupole couplings of various elements lay typically 10% from the measured ones, and within 25% four times in five, though small ones can be far off."}, "notes": ["The gradients are for atoms at rest. Vzz is the tensor's principal value of largest size. A coupling is the size of eQVzz/h, for the isotope's tabulated quadrupole moment Q (Stone, IAEA, INDC(NDS)-0833, 2021, and for Bi arXiv:2503.19488). The gradients are calculated with harder PAW data than usual, which can change the gradients at elements other than Bi by about a tenth.", "Spin–orbit coupling is left out, which can move the gradients at and beside Sn and Bi. In our tests it moved some heavy elements' by next to nothing, and Bi's in Bi₂Se₃ by over half.", "The remaining notes are on the crystal's structure and ground state.", "Nearly all the compounds of Fr from which the hull is built are copies of like elements' compounds, so a missing competing phase is likelier than usual.", "The ground state's two gaps alone don't show whether spin–orbit coupling has inverted the bands.", "Without spin–orbit coupling, the gap in r²SCAN+rVV10 of a compound of Pb, Bi or Po can be far wider than the real one, as it is in PbTe and Bi₂Te₃.", "With spin–orbit coupling a gap in r²SCAN+rVV10 is usually too narrow, unless the bands are inverted, so it needn't be nearer the real one than the gap without."], "structure": {"cell": {"a": 8.285, "b": 15.933, "c": 7.635}, "sites": [["Fr", "8j", 0.1693, 0.3599, 0], ["Sn", "4a", 0, 0, 0.25], ["Bi", "8j", 0.1744, 0.1057, 0]], "relaxed_in": "r²SCAN+rVV10", "starting_structure": "a guess, made by putting other elements into another crystal's structure, with its cell estimated from like compounds, by learned potentials and a fit to DFT's volumes"}, "values": {"sites": {"Fr": {"Vzz_1e21_V_per_m2": 15.5, "asymmetry": 0.42}, "Sn": {"Vzz_1e21_V_per_m2": -0.89, "asymmetry": 0.67}, "Bi": {"Vzz_1e21_V_per_m2": -82.5, "asymmetry": 0.48, "Vzz_axis": "at 87° to its shortest bond (to Sn)", "isotope": "209Bi", "quadrupole_coupling_size_MHz": 842, "highest_NQR_line_MHz": 138}}}, "ground_state": {"method": "r²SCAN+rVV10", "program": "dft", "energy_above_hull_meV_per_atom": 2, "magnetic_order": "none"}, "notes_on_the_results": {"notes": ["By Löwdin's projections, Bi's p orbital along the axis of Vzz holds 1.67 electrons, and the two across it 1.11 each on average. These counts move charge from anions to cations, so they compare only between sites with like neighbours, and to about 0.03 electron. In our tests such counts followed large changes of a gradient, but not always those of about 10%."]}, "run_times": {"this_property": ["r²SCAN+rVV10 single point with electric field gradients (10 atoms, 75 k-points, 800 eV cutoff): 65 s on 4 vCPUs (AMD EPYC).", "r²SCAN+rVV10 single point (10 atoms, 75 k-points): 39 s on 4 vCPUs (AMD EPYC).", "Together these used 6.9 vCPU-minutes."]}}